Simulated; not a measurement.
{"film": "amorphous Si₄O₅N₂", "guest": "Y", "method": "Plane-wave PAW DFT in our DFT code, at Γ, in fixed periodic cells with one added atom of the guest. Many starts were proposed by a learned potential, and r²SCAN found every structure here, with a cutoff of 330 eV, coarse grids and a held total spin. Energies are single points at those structures, with a free spin and the program's search for lower electronic states, in r²SCAN, r²SCAN+rVV10 and PBEsol at 570 eV, and in HSE06 and DD-PBE0 at 510 eV. (The cutoffs are smooth, and the program's warnings quote their upper ends, 10% higher.) Another method may prefer another site, spin or path than r²SCAN's. DD-PBE0 is PBE0 with 1/ε∞ of exact exchange, here 0.39. A full shell with a wide gap was tested for a magnetic state only in r²SCAN. There is no spin–orbit coupling, and no thermal or zero-point term. A cell's highest filled and lowest empty Kohn–Sham levels are given where they lie at the guest, shifted for its images, which can put them outside the gap.", "cells": "The film is modelled by 6 periodic cells, with no surface, which were chosen from 32 for a low energy, a wide gap and few dangling bonds. First learned NEP potentials quenched them from the melt at a median rate of about 4 K/ps and a chosen density, with springs against gas molecules, and the learned PET-MAD-S 1.6 annealed those. r²SCAN, in an earlier build of our DFT code, then aged each by keeping whichever of over 100 local disturbances lowered it, and r²SCAN+rVV10 relaxed it to zero stress. This record uses 2 of them.", "check_against_measurements": "We found no measured energy of solution or charge level to check these against. Ten ions' bonds in silica, two silicate glasses and As₂Se₃ were a mean of 3.7% from those in X-ray absorption, and mostly too long, which missed our mark of 3%. The measured ions have compensating charges nearby, which these lack, and six are in a glass of another composition.", "known_errors": "Cells scatter by a median 0.14 eV, and in 10 trials another seed's first search moved the stablest energy by a mean of 0.15 eV (each about 6% of a typical one), and at worst by 0.65 eV. In cells four times as large, 9 energies at charge +1 moved by a mean of 0.02 eV (about 1%), 16 at +2 by 0.10 eV (2%), and 10 at higher charges by 0.25 eV (5%), and at worst by 0.53 eV. About a tenth of charged sites have a potential that is centred away from the guest, and can be further off. VASP's r²SCAN, at the same structures, differed from 21 energies of solution by a mean of 0.04 eV (1.5%). A search twice as hard found a site over 0.1 eV lower for 16 of 81 charges, and ended that much higher for 3. Real films have rarer and deeper sites, and other defects, than a few small cells do, and their density may differ.", "film_alone": {"atoms_in_a_cell": {"N": 20, "O": 50, "Si": 40}, "density_g_per_cm3": 2.5, "r²SCAN_permittivity_at_Γ_as_a_median_of_three_cells": {"static": 4.71, "optical": 2.55}, "gap_at_Γ_eV": {"r²SCAN": 4.7, "r²SCAN+rVV10": 4.6, "PBEsol": 4.09, "HSE06": 5.65, "DD-PBE0": 7.7}}, "definitions": "An energy of solution is that of moving one atom from its own crystal (hcp Y, relaxed in each semilocal method on a dense mesh), or from the vacuum, to the lowest site found in a cell. Any electrons go to or from the middle of that method's gap. A real contact sets another Fermi level, and each eV higher adds the charge × 1 eV, so a negative energy needn't mean that the metal dissolves. A charge is the whole cell's, and needn't be the guest's oxidation state. Its images are corrected by Kumagai and Oba's scheme. Charges from 0 to +3 were tried. A learned potential relaxed over 100 starts in a cell, in its voids and its bonds, and at each charge r²SCAN relaxed the lowest few and some others. In cell 1 r²SCAN also started from low sites found there for Sc and La. The guest replaces no atom, so a slow reaction with the film could end lower. A charge has values only if r²SCAN leaves no loose electron, hole or spin in the film in at least half of the cells, though the film's own bonds may take up or give a pair of electrons. A level under 0 or over the gap lies in a band. Two of the film's atoms count as bonded up to 0.33 Å over their covalent radii's sum, unless both are Si, Ge, B or P and they share two or more N, O or C neighbours. A bond is listed as broken or made only if their distance also changes by over 0.5 Å, and a metal's contacts with metals, Si or Ge aren't listed.", "stablest_charge_at_mid-gap": {"r²SCAN": "+1", "r²SCAN+rVV10": "+1", "PBEsol": "+1", "HSE06": "+1", "DD-PBE0": "+1"}, "its_mean_energy_of_solution_eV": {"from_its_crystal": {"r²SCAN": -2.31, "r²SCAN+rVV10": -2.53, "PBEsol": -2.08}, "from_the_free_atom": {"r²SCAN": -6.42, "r²SCAN+rVV10": -6.87, "PBEsol": -6.69, "HSE06": -6.21, "DD-PBE0": -6.33}}, "references'_moments_μB": {"the_free_atom": 1.0, "an_atom_of_its_crystal": {"r²SCAN": 0.7, "r²SCAN+rVV10": 0.6, "PBEsol": 0.0}}, "mean_charge_levels_over_the_valence_edge_eV": {"r²SCAN": {"+3/+1": 0.76, "+1/0": 2.67}, "r²SCAN+rVV10": {"+3/+1": 0.77, "+1/0": 2.63}, "PBEsol": {"+3/+1": 0.59, "+1/0": 2.5}, "HSE06": {"+3/+1": 1.45, "+1/0": 3.46}, "DD-PBE0": {"+3/+1": 2.61, "+1/0": 4.65}}, "methods_agree_on": {"the_stablest_charge": true, "the_sign_from_its_crystal": true, "the_sign_from_the_free_atom": true}, "by_charge": {"0": {"mean_from_its_crystal_eV": {"r²SCAN": -1.99, "r²SCAN+rVV10": -2.21, "PBEsol": -1.63}, "mean_from_the_free_atom_eV": {"r²SCAN": -6.1, "r²SCAN+rVV10": -6.54, "PBEsol": -6.24, "HSE06": -5.57, "DD-PBE0": -5.53}, "r²SCAN_lowest_sites": {"cell 1": {"from_its_crystal_eV": -1.23, "film's_bonds_changed": {"broken": {"Si–N": 2, "Si–O": 1}, "made": {"Si–N": 1, "Si–O": 1}}, "neighbours_Å": "N 2.23, O 2.47, O 2.63, N 2.64, O 2.74", "guest's_Bader_charge_e": 1.66, "cell's_moment_μB": 1.0, "guest's_Hirshfeld_moment_μB": 0.75, "highest_filled_level": {"over_the_film's_valence_edge_eV": 2.88, "share_on_the_guest": 0.7}, "lowest_empty_level": {"over_the_film's_valence_edge_eV": 4.49, "share_on_the_guest": 0.64}, "atoms_within_3.6_Å_of_the_guest_xyz": "N -1.78 -1.29 0.35; O -1.24 0.57 2.06; O 1.22 -1.24 -1.96; N 2.46 0.74 -0.64; O 0.99 2.45 0.74; Si -2.11 -0.88 1.98; Si 2.45 -0.11 -2.21; Si 2.31 2.42 -0.24; N -1.35 -1.09 -2.87; Si -0.48 1.44 3.21; O 1.02 0.86 3.33"}, "cell 2": {"from_its_crystal_eV": -2.75, "film's_bonds_changed": {"broken": {"Si–N": 2, "Si–O": 2}, "made": {"Si–N": 1}}, "neighbours_Å": "O 2.10, O 2.10, N 2.31, O 2.49, O 2.63, O 2.73", "cell's_moment_μB": 1.0, "guest's_Hirshfeld_moment_μB": 0.01, "highest_filled_level": {"over_the_film's_valence_edge_eV": 1.01, "share_on_the_guest": 0.0}, "lowest_empty_level": {"over_the_film's_valence_edge_eV": 3.47, "share_on_the_guest": 0.01}, "atoms_within_3.6_Å_of_the_guest_xyz": "O -0.67 -1.83 0.78; O 0.81 0.71 1.81; N -2.14 0.12 -0.87; O 2.02 -1.24 0.76; O 1.30 2.22 -0.58; O -0.70 2.54 0.72; Si 2.00 -0.28 2.13; O -0.76 1.41 -2.80; Si -2.25 1.27 -2.08; O 1.64 -2.73 -1.20; Si 0.73 3.33 0.55; Si -3.19 -1.21 -0.84"}}}, "+1": {"mean_from_its_crystal_eV": {"r²SCAN": -2.31, "r²SCAN+rVV10": -2.53, "PBEsol": -2.08}, "mean_from_the_free_atom_eV": {"r²SCAN": -6.42, "r²SCAN+rVV10": -6.87, "PBEsol": -6.69, "HSE06": -6.21, "DD-PBE0": -6.33}, "r²SCAN_lowest_sites": {"cell 1": {"from_its_crystal_eV": -2.03, "charge_correction_in_that_eV": 0.45, "film's_bonds_changed": {"broken": {"Si–N": 2, "Si–O": 2}, "made": {"Si–N": 1, "Si–O": 1, "Si–Si": 1}}, "neighbours_Å": "O 2.06, N 2.21, O 2.32, O 2.67, O 2.67", "guest's_Bader_charge_e": 2.26, "cell's_moment_μB": 0, "atoms_within_3.6_Å_of_the_guest_xyz": "O -0.81 -1.48 1.18; N -1.76 1.14 -0.70; O -0.19 0.07 -2.31; O 0.77 2.56 0.04; O 0.58 -2.14 -1.49; Si -1.65 0.92 -2.36; Si 0.18 -1.41 -2.90; Si -1.03 -1.58 2.77; O 0.22 -0.69 3.35; O 2.91 1.50 1.06; Si -3.18 1.47 0.14"}, "cell 2": {"from_its_crystal_eV": -2.6, "charge_correction_in_that_eV": 0.35, "film's_bonds_changed": {"broken": {"Si–N": 2, "Si–O": 2}, "made": {"Si–N": 2}}, "neighbours_Å": "O 2.03, O 2.10, N 2.30, O 2.54, O 2.79, O 3.10", "cell's_moment_μB": 0, "atoms_within_3.6_Å_of_the_guest_xyz": "O -0.83 -1.48 1.12; O 0.63 0.97 1.75; N -2.17 0.46 -0.62; O 2.02 -0.99 1.18; O 1.54 -2.16 -0.88; Si 1.84 0.16 2.37; O -0.76 1.87 -2.35; Si -2.29 1.68 -1.75; Si 2.77 -2.03 0.22; Si -3.32 -0.76 -0.58; O 1.61 3.11 -0.02; N 1.77 1.61 -2.60; Si -0.89 -2.84 1.94; N -0.26 -1.97 -2.97"}}}, "+2": {"mean_from_its_crystal_eV": {"r²SCAN": -0.46, "r²SCAN+rVV10": -0.75, "PBEsol": -0.21}, "mean_from_the_free_atom_eV": {"r²SCAN": -4.58, "r²SCAN+rVV10": -5.09, "PBEsol": -4.83, "HSE06": -4.47, "DD-PBE0": -4.78}, "r²SCAN_lowest_sites": {"cell 1": {"from_its_crystal_eV": -0.34, "charge_correction_in_that_eV": 1.49, "film's_bonds_changed": {"broken": {"Si–N": 1, "Si–O": 2}, "made": {"Si–N": 1, "Si–O": 1}}, "neighbours_Å": "O 2.04, N 2.44, O 2.45, O 2.51, O 2.57, O 2.74, O 2.87", "guest's_Bader_charge_e": 2.29, "cell's_moment_μB": 1.0, "guest's_Hirshfeld_moment_μB": 0.01, "lowest_empty_level": {"over_the_film's_valence_edge_eV": 1.73, "share_on_the_guest": 0.01}, "atoms_within_3.6_Å_of_the_guest_xyz": "O -1.98 0.48 0.12; N -0.01 -1.84 -1.60; O -0.47 -2.25 0.85; O 1.70 0.12 -1.84; O 2.28 1.14 0.31; O 0.60 -0.77 2.56; O -1.01 0.25 -2.68; O -1.38 1.76 2.18; Si -2.59 0.84 1.57; Si -0.30 -3.18 -0.54; Si 1.58 -1.44 -2.43; Si 2.90 0.99 -1.19; Si -1.28 -1.37 -2.70; Si -0.11 -2.28 2.47; O -2.61 -0.57 2.40"}, "cell 2": {"from_its_crystal_eV": -0.59, "charge_correction_in_that_eV": 1.47, "film's_bonds_changed": {"broken": {"Si–N": 1}}, "neighbours_Å": "N 2.22, O 2.38, O 2.55, O 2.61, O 2.62, O 2.83, N 2.96, N 2.97", "guest's_Bader_charge_e": 2.27, "cell's_moment_μB": 1.0, "guest's_Hirshfeld_moment_μB": 0.01, "highest_filled_level": {"over_the_film's_valence_edge_eV": -1.23, "share_on_the_guest": 0.01}, "lowest_empty_level": {"over_the_film's_valence_edge_eV": 1.51, "share_on_the_guest": 0.03}, "atoms_within_3.6_Å_of_the_guest_xyz": "N -2.19 0.35 0.00; O 0.97 2.15 0.35; O 1.36 -2.14 -0.25; O 1.58 -1.04 1.79; O -0.93 1.66 -1.81; O 0.61 1.04 2.56; N 1.57 1.41 -2.07; N -0.36 -1.90 -2.25; Si -2.46 1.62 -1.11; Si 1.26 -2.45 -1.87; Si 1.04 2.53 1.99; Si 0.17 1.55 -3.04; O -1.51 -2.76 1.34; Si 2.53 -2.10 0.93; Si 1.75 2.78 -1.00; Si -3.42 -0.86 0.13; Si 1.75 -0.02 3.08; O 2.30 -1.31 -2.41"}}}, "+3": {"mean_from_its_crystal_eV": {"r²SCAN": 0.86, "r²SCAN+rVV10": 0.54, "PBEsol": 0.82}, "mean_from_the_free_atom_eV": {"r²SCAN": -3.25, "r²SCAN+rVV10": -3.79, "PBEsol": -3.79, "HSE06": -3.45, "DD-PBE0": -3.85}, "r²SCAN_lowest_sites": {"cell 1": {"from_its_crystal_eV": 0.4, "charge_correction_in_that_eV": 3.06, "film's_bonds_changed": {"broken": {"Si–N": 1}, "made": {"Si–O": 1}}, "neighbours_Å": "N 2.14, O 2.42, O 2.44, N 2.58, O 3.11", "guest's_Bader_charge_e": 2.29, "cell's_moment_μB": 0, "lowest_empty_level": {"over_the_film's_valence_edge_eV": 1.58, "share_on_the_guest": 0.71}, "atoms_within_3.6_Å_of_the_guest_xyz": "N -0.62 -1.90 0.78; O -2.23 0.91 -0.29; O 0.13 -0.20 2.43; N -0.73 0.76 -2.35; Si -0.52 -1.75 2.50; O 2.54 1.54 0.90; N 0.35 -2.02 -2.50; Si -2.44 1.01 -1.99; Si -0.34 -0.71 -3.37; Si -1.69 -3.11 0.21"}, "cell 2": {"from_its_crystal_eV": 1.33, "charge_correction_in_that_eV": 3.17, "film's_bonds_changed": "none", "neighbours_Å": "O 2.30, O 2.40, N 2.42, O 2.47, O 2.48, N 2.75, O 3.12", "guest's_Bader_charge_e": 2.33, "cell's_moment_μB": 0, "lowest_empty_level": {"over_the_film's_valence_edge_eV": 0.99, "share_on_the_guest": 0.63}, "atoms_within_3.6_Å_of_the_guest_xyz": "O -2.28 -0.25 0.14; O -0.58 1.27 -1.95; N -1.02 -1.14 -1.87; O 1.60 -1.22 1.44; O -1.12 0.30 2.19; N 2.64 0.74 -0.19; O 1.79 -0.02 -2.56; Si -2.64 -1.21 -1.16; Si 2.95 -0.28 1.18; Si -2.67 -0.24 1.78; N -0.45 -3.22 -0.26; Si -0.98 0.10 -3.13; Si -0.18 -2.73 -1.96; O -0.86 3.29 -0.32; Si -1.15 2.82 -1.87"}}}}, "doubts": ["Some of these results are doubtful; see the notes after them."], "notes_on_the_results": {"doubts": ["At charge 0 in cell 2, the charge may only just stay at the guest, as it didn't in the search's first look, which can have been at another site."]}, "run_times": ["the guest's starting places, by geometry alone, 2 runs: 20 s each on 4 vCPUs (Intel Xeon).", "relaxations with a learned potential, and not DFT, 16 runs (111 atoms): 5 to 37 s each on one shared H100.", "relaxations at each charge, in r²SCAN at the searches' cutoff, in our DFT code, 2 runs (111 atoms): 93 to 106 s each on one H100.", "relaxations at each charge, in r²SCAN at the searches' cutoff, in our DFT code, 5 runs (111 atoms): 62 to 343 s each on 4 vCPUs (AMD EPYC).", "relaxations of the film with the guest taken out, in r²SCAN at the searches' cutoff, in our DFT code, 3 runs (110 atoms): 140 to 512 s each on 4 vCPUs (AMD EPYC, AMD EPYC 9755).", "single points in r²SCAN, with the search for lower states, in our DFT code, 3 runs (110 atoms): 119 to 484 s each on 8 vCPUs (AMD EPYC 9755, Intel Xeon).", "single points in r²SCAN, then r²SCAN+rVV10, then PBEsol, with the search for lower states, in our DFT code, 10 runs (110 to 111 atoms): 59 to 577 s each on 8 vCPUs (AMD EPYC, AMD EPYC 9755, Intel Xeon).", "single points in HSE06, then DD-PBE0, with the search for lower states, in our DFT code, 2 runs (110 atoms): 13 s each on one H200.", "single points in HSE06, then DD-PBE0, with the search for lower states, in our DFT code, 8 runs (111 atoms): 14 to 33 s each on one H100.", "the free atom in r²SCAN, in our DFT code (1 atoms): 145 s on 8 vCPUs (AMD EPYC).", "the free atom in r²SCAN+rVV10, in our DFT code (1 atoms): 207 s on 8 vCPUs (AMD EPYC).", "the free atom in PBEsol, in our DFT code (1 atoms): 84 s on 8 vCPUs (AMD EPYC).", "the free atom in HSE06, in our DFT code (1 atoms): 171 s on 8 vCPUs (AMD EPYC).", "the free atom in DD-PBE0, in our DFT code (1 atoms): 394 s on 8 vCPUs (Intel Xeon).", "the guest's own crystal, relaxed in r²SCAN, in our DFT code (2 atoms): 64 s on 8 vCPUs (AMD EPYC).", "the guest's own crystal, relaxed in r²SCAN+rVV10, in our DFT code (2 atoms): 63 s on 8 vCPUs (AMD EPYC).", "the guest's own crystal, relaxed in PBEsol, in our DFT code (2 atoms): 26 s on 8 vCPUs (AMD EPYC)."]}